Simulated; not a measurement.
{"formula": "WP4O12", "space_group": "C2/c", "property": "refractive index and optical absorption", "method": {"name": "r²SCAN+U by independent particles, moved to HSE06's gap, without excitons, local fields, phonons or spin–orbit coupling", "program": "dft", "known_error": "We have no test on magnets, and in our tests on 54 other crystals with direct gaps over 1.2 eV, it missed the refractive index measured below the gap by 3% on average."}, "notes": ["In a magnet one shift for all transitions is crude, and those within an ion's own shell, which colour many such crystals, are missing. If p, d or f levels of W form a band edge, spin–orbit coupling mixes them, which can brighten a weak or forbidden transition, though not one that parity forbids.", "Spin–orbit coupling, which is left out, may change the gap and this spectrum.", "The onsets share the error of HSE06's gap. In our one test on a magnet of a 4d or 5d metal HSE06's gap was about 2 eV wider than the measured one, and in 44 magnetic insulators of 3d metals it missed by 0.7 eV on average.", "Coordinates of k are in the reciprocal axes of the conventional cell.", "The remaining notes are on the crystal's structure and ground state.", "The gap in r²SCAN+U may be too narrow, but a U on Mo or W can also open a gap in a crystal that is really a metal.", "The magnetic orders were compared without spin–orbit coupling, which is strong on W, and can change which is lowest.", "r²SCAN+U can choose the wrong magnetic order, or give one to a crystal that really has none."], "caution": "Some of these results are doubtful; see the notes after them.", "values": {"refractive_index_at_long_wavelengths": 1.73, "electronic_permittivity": 3.01, "refractive_index_at_589_nm": 1.77, "refractive_index_at_589_nm_by_polarisation": {"at 43° from c": 1.73, "along b": 1.74, "at 15° from a": 1.85}, "birefringence_at_long_wavelengths": 0.089, "birefringence_at_589_nm": 0.123, "abbe_number": null, "onset_of_direct_absorption_at_1_per_μm_eV": 3.07, "onset_above_band_gap_eV": 1.0, "onset_of_direct_absorption_at_10_per_μm_eV": 4.62, "direct_absorption_at_589_nm_per_μm": 0.068, "efficiency_of_an_ideal_solar_cell_0.5_μm_thick_by_direct_absorption_percent": 2.5}, "structure": {"cell": {"a": 11.96, "b": 8.332, "c": 9.968, "beta": 118.09}, "sites": [["W", "4c", 0.25, 0.25, 0], ["P", "8f", -0.0128, 0.2385, 0.0251], ["P", "8f", 0.1798, 0.002, 0.6995], ["O", "8f", 0.0379, 0.3806, 0.4108], ["O", "8f", 0.0536, 0.0956, 0.1508], ["O", "8f", 0.0654, 0.245, 0.9394], ["O", "8f", 0.1428, 0.1495, 0.5875], ["O", "8f", 0.2224, 0.0611, 0.8586], ["O", "8f", 0.2255, 0.4023, 0.8216]], "relaxed_in": "r²SCAN+U (U = 3 eV on W)", "starting_structure": "a calculated one from the Materials Project"}, "ground_state": {"method": "r²SCAN+U", "program": "dft", "energy_above_hull_meV_per_atom": 34, "magnetic_order": "antiferromagnetic"}, "notes_on_the_results": {"notes": ["Every transition is moved down by 0.24 eV, which makes the least direct gap 2.09 eV, as in HSE06. That is also its band gap, to within 0.02 eV.", "The transition across r²SCAN+U's least direct gap, at the zone-boundary point k = (0.5, 0.5, −0.5), is forbidden or nearly so: its Kane energy 2|p|²/m is under 0.01 eV. No transition at that point up to 3.0 eV higher has a mean Kane energy of 1 eV.", "Direct absorption that is under 1 per μm, but can still matter in a thick piece, begins at the least direct gap of 2.09 eV.", "The polarisations' onsets lie close together: their spread, from where one reaches 1 per μm to where all do, is 0.05 eV.", "Up to 9 eV, the mean ε₂, smoothed by 0.1 eV, has peaks of 0.55 at 3.5 eV, 0.66 at 4.7 eV and 1.4 at 6.5 eV.", "Light of 589 nm lies above the direct gap, so the index there is the real part of a complex one, which we haven't tested and which can change fast with the wavelength. The mean index rises by 0.0345 from 656 to 486 nm, for an Abbe number of 22.4, which doesn't count, since the crystal absorbs at or near those wavelengths.", "Sunlight (AM1.5G) offers 13.0 mA/cm² above the band gap of 2.07 eV, of which a film 500 nm thick on a mirror, with no reflection at its front, absorbs 1.6. With only the radiative loss of a perfect absorber with that gap, a film's efficiency would be 2.5%.", "HSE06 can hold up moments and open a false gap in a compound of a 4d or 5d metal that is really a metal, as many ruthenates and molybdates are.", "The remaining notes are on the crystal's structure and ground state.", "Another structure of this formula, one from the Materials Project in space group C2/c too but with its atoms arranged differently, lies 24 meV per atom below the crystal."]}, "run_times": {"this_property": ["HSE06 single point with band energies, 2 runs (34 atoms, 18 k-points, spin-polarised): 90 s (bands at 6 k-points) and 1.9 min (bands at 8 k-points) on 16 vCPUs (AMD EPYC).", "PBEsol+U single point, 2 runs (34 atoms, 9 k-points, spin-polarised): 15 to 16 s each on 4 vCPUs (AMD EPYC).", "PBEsol+U search for the lowest filling of the orbitals (34 atoms, 9 k-points, spin-polarised, light settings): 87 s on 4 vCPUs (AMD EPYC).", "r²SCAN+U single point with independent-particle optics (34 atoms, 100 k-points, 213 bands, k·p interpolation between the k-points, spin-polarised): 1.9 min on 16 vCPUs (AMD EPYC).", "r²SCAN+U single point with independent-particle optics (34 atoms, 100 k-points, 1 k-point for the optics, 58 empty bands, spin-polarised): 2.2 min on 16 vCPUs (AMD EPYC).", "Together these used 2.2 vCPU-hours."]}}